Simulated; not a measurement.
{"formula": "YCu4Ag", "space_group": "F-43m", "property": "optical response and colour of a metal", "method": {"name": "r²SCAN", "program": "dft", "known_error": "In our tests on 21 metals, its reflectance near 633 nm missed the measured one by 4 percentage points in the median, but by 19 to 28 in copper, TiN and AuAl₂, and in an earlier test by 38 in VN."}, "notes": ["The spectrum is that of independent particles, without local fields or spin–orbit coupling. The free electrons' damping isn't calculated, but taken as 0.1 eV. The transitions between bands are smeared by 0.1 eV, and their lifetimes, which would smooth peaks and dips, are left out.", "A reflectance is a flat surface's at normal incidence, and the colour is that of its mirror reflection in daylight. They and ε are means over polarisations. The film is free-standing and has that mean ε, and the sunlight is AM1.5G. The sphere is far smaller than the wavelength, and a value for a range is a mean over photon energy.", "r²SCAN puts the filled d bands of Cu too high, so any transitions from them begin too low, in a true metal by some tenths of an eV.", "The lowest plasmon is taken as the first energy at which ε₁ rises through zero with an ε₂ under 2, or under 5 if that zero is sharp. The strongest peak of energy loss can lie far higher. Over 8 eV ε₁ often grazes zero, so the plasmon can be many eV wide, and another zero could have counted. Its energy hasn't been tested against measurement."], "structure": {"cell": {"a": 7.089}, "sites": [["Y", "4a", 0, 0, 0], ["Cu", "16e", 0.6238, 0.6238, 0.6238], ["Ag", "4c", 0.25, 0.25, 0.25]], "relaxed_in": "r²SCAN", "starting_structure": "a calculated one from the Open Quantum Materials Database"}, "values": {"unscreened_plasma_energy_of_free_electrons_eV": 3.74, "lowest_plasmon_eV": 10.03, "interband_onset_eV": null, "reflectance_percent": {"450 nm": 51, "550 nm": 61, "633 nm": 58, "650 nm": 57}, "permittivity_at_633_nm": {"ε1": -3.4, "ε2": 21}, "interband_ε2": {"0.5 eV": 143, "0.75 eV": 53, "1 eV": 16, "1.25 eV": 9.4, "1.5 eV": 11, "2 eV": 21, "3 eV": 9.2, "5 eV": 5.5}, "plasmonic_quality_−ε1/ε2_at_633_nm": 0.16, "colour_CIELAB": {"L*": 82, "a*": -4, "b*": 7, "C*": 8}, "sunlight_absorbed_by_an_opaque_piece_percent": 37, "daylight_through_a_10_nm_film_percent": 25, "absorption_of_a_small_sphere_in_water_um2_per_um3": {"400 to 700 nm": 21, "700 to 1350 nm": 7.4}, "mean_interband_ε2_from_800_to_2500_nm": 34}, "ground_state": {"method": "r²SCAN", "program": "dft", "energy_above_hull_meV_per_atom": 0, "magnetic_order": "none"}, "notes_on_the_results": {"notes": ["The mean ε₁ first rises through zero at 1.57 eV, but with an ε₂ of 13 that is too damped to count as a plasmon. The lowest zero that is sharp, or has little loss, is the plasmon at 10.03 eV.", "Up to 8 eV, the mean ε₂ of the transitions between bands has local peaks of 22 at 1.9 eV, 9.3 at 4.1 eV and 7.1 at 5.3 eV. It is already over 1 at 0.3 eV, the lowest energy that is looked at, so no onset is given. A clear window, in which it stays under 1 just above the plasmon, is looked for only where the plasmon lies under 5 eV.", "Between 0.5 and 5 eV, a small sphere of it in water absorbs with its most prominent peak at 4.88 eV, where its cross-section for each volume is 82 μm² per μm³ and ε is −1.5 + 5.7i. The sphere's plasmon needs ε₁ near −3.5 and a small ε₂."]}, "run_times": {"this_property": ["r²SCAN single point with independent-particle optics (6 atoms, 9×9×9 k-mesh, 33 empty bands): 15 min on 4 vCPUs (AMD EPYC)."]}}